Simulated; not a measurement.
{"film": "amorphous In–Ga oxide (In:Ga = 1:2)", "defect": "two H in an oxygen vacancy", "method": "Plane-wave PAW DFT in VASP 6.6.1, with the potentials In_d, Ga_d_GW, Zn, O and H, at 450 eV, in a periodic amorphous cell of about 72 metal atoms, made self-consistent at the one k-point (¼, ¼, ¼). Each run begins with a rough one in PBEsol, which in a charged cell gives a BRMIX warning, as it starts from neutral atoms. Every run is a single point at a structure that r²SCAN relaxed in our DFT code, in a cell that a learned potential had quenched. A defect's structure is a minimum from a search about one site. It needn't be the lowest there, nor its charge the stable one. The cell has one defect for about 100 O, and a uniform background cancels any charge. Its O are matched to the perfect film's by the least movement, which also names any vacant site, and a distance from the defect is from the nearest of that site and its H. r²SCAN and LAK are meta-GGAs, and HSE06 is a screened hybrid. A quadrupole coupling, as NMR sees it, is C_Q = eQV_zz/h, where V_zz is the largest principal value in size of the electric field gradient at the nucleus, with the atoms at rest and no spin. η is that tensor's asymmetry, from 0 to 1, and near 1 the sign of C_Q means little. Q is 2.85783 for ²H, −25.58 for ¹⁷O, 772 for ¹¹⁵In, 107 for ⁷¹Ga and 122 for ⁶⁷Zn, in mb (Pyykkö, Mol. Phys. 116, 1328, 2018), the last good to 8%. The cores are frozen, so their polarisation is left out. The atoms described are any H, any hydroxyl's O, the nearest metal to any H on metal and, where electrons are trapped, the nearby metal or pair of metals whose spheres gain most s electrons in r²SCAN. Beside an H, those must also match the metals that hold the electrons in our DFT code. If that leaves no O or no metal, the most changed one is added, which is that within 4 Å whose 1s level the defect moves most, up or down. In, Ga and Zn count as bonded to O within 2.65, 2.35 and 2.5 Å, and to H within 2.45, 2.2 and 2.25, and H to O within 1.3.", "film's_making": "The film is modelled by 8 cubic, periodic and stoichiometric cells of 180 atoms, with no surface and no hydrogen of their own. A learned potential cooled each from a melt, at 10 K/ps from 1,900 to 700 K, at no pressure. r²SCAN relaxed the cells to zero pressure, though a cube keeps a shear stress of about 1 GPa, and aged them: it put a vacancy (neutral, and +2) or a proton at each O, or a hydride beside each metal atom, relaxed, undid that and relaxed again, and kept any form that was over 0.04 eV lower with no O–O or metal–metal bond. A wider search can still find lower ones. A sputtered or ALD film isn't made so, and its structure may differ.", "known_errors": "Against PySCF's r²SCAN with all electrons in 11 small molecules, the gradients at In, Ga and Zn were on average 10 to 12% too small with the usual potentials, and 2 to 4% with semicore ones, which free the next s and p shells. With either they were about 4% too small at O, and 3% too large at H. In four cells of amorphous InGaZnO₄, semicore potentials raised In's by 10%, Ga's by 9% and Zn's by 4%. No value here is corrected for that. In five defects' cells with the usual potentials, a cutoff of 600 eV or four k-points moved an element's in r²SCAN by under 1% on average. No larger cell was tried, and no second code has repeated a film.", "lab_check": "Against seven measured couplings of Zn, Ga and O in crystalline oxides and hydroxides, r²SCAN's median miss was 20%, which misses our bar of 15%, LAK's 20% and HSE06's 18%. r²SCAN's were 20 to 26% too small at three Ga, 43% at the one Zn, and up to 17% too large at three O. With semicore potentials, which we tried afterwards, its median miss was 18%. We found none at In or H, or in a film.", "series": "Quadrupole couplings: pairs of H in oxygen vacancies in amorphous In–Ga oxide (In:Ga = 1:2)", "cell": {"name": "cell 5, site 73", "atoms_with_no_defect": "In24 Ga48 O108", "side_Å": 13.04, "film's_density_g/cm³": 5.82}, "charge": "0", "hydrogen_is": "two H on metals", "metals_about_the_vacant_site_in_the_perfect_film": "InGa2", "atoms_within_4_Å_of_the_defect_or_described_below,_by_their_numbers_in_this_cell,_xyz_in_Å": "the vacant site: 2.49 -2.18 2.48; H 179: 0.00 0.00 0.00; H 180: -0.37 -2.76 4.36; Ga 55: -0.58 -4.27 4.11; Ga 40: 0.10 -1.53 -0.12; O 177: 2.19 -3.14 3.82; Ga 48: 2.16 -1.31 4.22; In 4: 1.67 -3.85 1.73; O 96: 0.59 -1.97 1.65; Ga 29: 0.87 1.75 -0.78; In 1: -0.78 -1.19 3.00; O 139: 0.47 -0.83 4.73; O 155: 3.15 -2.95 0.55; Ga 31: -2.06 0.98 0.41; Ga 66: 4.61 -2.49 1.55; O 129: 2.27 0.48 -0.67; O 103: -2.03 0.04 -1.32; O 154: -0.79 2.31 -0.11; O 102: 4.39 -0.73 1.81; O 95: -1.12 0.71 2.14; O 137: -2.26 -3.69 2.84; O 166: 2.46 0.35 3.40; O 75: -1.81 -4.83 5.35; O 144: 5.05 -2.94 3.35; O 98: 1.10 -2.22 -1.46; O 178: 0.82 -5.24 5.31; O 157: 0.24 -5.05 2.64; O 109: -2.71 -1.07 3.77; In 6: 2.81 0.57 1.34; O 113: -1.47 -2.60 -0.43; In 3: -0.27 -0.90 -6.30; O 123: -0.09 1.76 -2.53; O 111: -1.52 -2.49 -5.82; O 146: 1.58 2.30 1.33; O 116: -2.98 -0.63 0.85; O 99: 3.68 -1.28 5.29; Ga 71: -3.57 -2.72 3.73; Ga 38: -1.32 0.44 -2.97; O 97: 3.47 -5.26 1.84; Ga 69: 2.43 -4.37 5.22; Ga 53: -2.75 -3.76 -6.45; Ga 50: -2.99 -1.53 -0.85; In 2: -0.10 2.42 2.60; Ga 33: 5.40 -1.46 4.54; O 172: -1.74 0.50 5.80; O 77: 1.65 -1.56 -5.57; Ga 25: -1.19 3.20 -1.89; O 165: -4.10 -3.11 5.45; O 74: 1.76 3.36 -1.19; O 173: -0.59 -1.07 -3.79", "nuclei": [{"nucleus": "²H of atom 179", "is": "an H on metal", "neighbours_(and_how_many_O_each_metal_has)": "Ga at 1.54 Å (3 O), Ga at 2.10 Å (5 O); nearest O at 2.41 and 2.42 Å", "C_Q_MHz": {"r²SCAN": 0.088, "LAK": 0.091, "HSE06": 0.089}, "η": {"r²SCAN": 0.17, "LAK": 0.17, "HSE06": 0.17}}, {"nucleus": "²H of atom 180", "is": "an H on metal", "neighbours_(and_how_many_O_each_metal_has)": "Ga at 1.54 Å (4 O), In at 2.12 Å (4 O); nearest O at 2.13 and 2.60 Å", "C_Q_MHz": {"r²SCAN": 0.084, "LAK": 0.087, "HSE06": 0.084}, "η": {"r²SCAN": 0.18, "LAK": 0.17, "HSE06": 0.19}}, {"nucleus": "¹⁷O of atom 103", "is": "the most changed O within 4 Å", "neighbours_(and_how_many_O_each_metal_has)": "Ga at 1.84 Å (4 O), Ga at 1.90 Å (5 O), Ga at 1.98 Å (5 O)", "from_the_defect_Å": 2.42, "in_the_perfect_film": "Ga at 1.90 Å (4 O), Ga at 1.94 Å (4 O), Ga at 2.16 Å (5 O), Ga at 2.17 Å (5 O)", "moved_from_there_Å": 0.59, "in_the_perfect_film_in_r²SCAN": {"C_Q_MHz": -3.1, "η": 0.88}, "C_Q_MHz": {"r²SCAN": 5.05, "LAK": 4.82, "HSE06": 5.19}, "η": {"r²SCAN": 0.47, "LAK": 0.47, "HSE06": 0.47}}, {"nucleus": "⁷¹Ga of atom 40", "is": "the nearest metal to an H on metal", "neighbours": "O at 1.81, 1.89 and 1.92 Å; H at 1.54 Å; nearest metal Ga at 2.93 Å", "from_the_defect_Å": 1.54, "in_the_perfect_film": "O at 1.79, 1.83, 1.90 and 1.92 Å; nearest metal Ga at 2.88 Å", "moved_from_there_Å": 0.6, "in_the_perfect_film_in_r²SCAN": {"C_Q_MHz": 21.0, "η": 0.52}, "C_Q_MHz": {"r²SCAN": -22.7, "LAK": -22.7, "HSE06": -23.2}, "η": {"r²SCAN": 0.81, "LAK": 0.81, "HSE06": 0.81}}, {"nucleus": "⁷¹Ga of atom 55", "is": "the nearest metal to an H on metal", "neighbours": "O at 1.84, 1.86, 2.08 and 2.18 Å; H at 1.54 Å; nearest metal Ga at 3.08 Å", "from_the_defect_Å": 1.54, "in_the_perfect_film": "O at 1.81, 1.85, 1.86 and 1.91 Å; nearest metal Ga at 2.74 Å", "moved_from_there_Å": 0.72, "in_the_perfect_film_in_r²SCAN": {"C_Q_MHz": 23.4, "η": 0.89}, "C_Q_MHz": {"r²SCAN": 29.6, "LAK": 30.1, "HSE06": 30.5}, "η": {"r²SCAN": 0.23, "LAK": 0.22, "HSE06": 0.21}}], "other_atoms_within_4_Å": {"columns": "the atom (and its neighbours), its distance from the defect in Å, C_Q in MHz in the perfect film in r²SCAN, the same here in r²SCAN, LAK and HSE06, and η here in r²SCAN", "rows": ["O 177 (InGa2, was Ga3) 1.67 5.13 6.71 6.42 6.85 0.49", "Ga 48 (4 O, was 5 O) 1.97 -7.9 31.4 31.4 32.1 0.24", "In 4 (6 O, was 5 O) 2.01 178 -259 -257 -273 0.43", "O 96 (In2Ga) 2.08 4.66 4.01 3.63 4.29 0.60", "Ga 29 (5 O and 1 H, was 5 O) 2.10 20.6 -21.3 -21.6 -22.1 0.69", "In 1 (4 O and 1 H, was 5 O) 2.12 -255 -231 -229 -244 1.00", "O 139 (In2Ga) 2.13 5.89 6.02 5.72 6.23 0.02", "O 155 (In2Ga) 2.18 4.99 5.64 5.32 5.86 0.55", "Ga 31 (5 O) 2.32 22.1 -20.4 -20.6 -21.1 0.63", "Ga 66 (4 O, was 5 O) 2.33 -9.2 27.3 27.2 28.2 0.34", "O 129 (InGa2) 2.41 5.52 6.20 5.93 6.36 0.17", "O 154 (Ga3) 2.44 4.13 3.99 3.79 4.09 0.63", "O 102 (InGa2) 2.48 5.41 5.17 4.82 5.36 0.57", "O 95 (In2Ga) 2.52 4.27 4.96 4.67 5.16 0.32", "O 137 (Ga3, was InGa2) 2.60 6.50 4.40 4.11 4.59 0.61", "O 166 (InGa2) 2.70 5.85 6.66 6.28 6.86 0.29", "O 75 (Ga3) 2.71 5.61 4.87 4.59 5.04 0.38", "O 144 (Ga3) 2.81 6.19 6.42 6.03 6.60 0.29", "O 98 (In2Ga) 2.87 5.81 5.39 5.10 5.56 0.71", "O 178 (Ga3) 2.91 4.81 6.00 5.67 6.15 0.89", "O 157 (In2Ga) 2.93 6.05 6.37 5.96 6.59 0.21", "O 109 (InGa2) 2.94 4.00 5.67 5.33 5.87 0.29", "In 6 (5 O) 2.99 327 277 274 291 0.51", "O 113 (Ga3) 3.02 4.93 5.38 5.04 5.57 0.22", "In 3 (6 O, was 5 O) 3.02 -143 -171 -168 -179 0.55", "O 123 (Ga3) 3.08 5.24 5.28 5.05 5.35 0.42", "O 111 (InGa2) 3.09 4.94 5.08 4.61 5.38 0.42", "O 146 (In3Ga) 3.09 2.55 3.24 3.05 3.42 0.33", "O 116 (Ga3) 3.16 3.29 3.75 3.50 3.91 0.48", "O 99 (Ga3) 3.18 6.34 6.38 6.04 6.53 0.22", "Ga 71 (4 O) 3.26 -18.3 -11.2 -11.2 -11.6 0.68", "Ga 38 (4 O) 3.28 -20.9 13.3 13.3 13.7 1.00", "O 97 (In2Ga, was InGa2) 3.30 3.68 5.29 4.96 5.50 0.80", "Ga 69 (4 O) 3.34 26.3 -13.1 -13.1 -13.8 0.88", "Ga 53 (5 O) 3.41 -21.3 -15.0 -15.0 -15.5 0.49", "Ga 50 (5 O) 3.47 24.9 14.2 14.3 14.5 0.07", "In 2 (5 O) 3.56 -89 -121 -121 -126 0.68", "Ga 33 (4 O) 3.64 -15.4 -19.5 -19.6 -20.1 0.88", "O 172 (In2Ga2) 3.81 1.35 0.98 0.95 0.97 0.67", "O 77 (In2Ga) 3.89 6.08 5.72 5.32 5.95 0.55", "Ga 25 (5 O) 3.90 -15.8 -17.4 -17.4 -18.0 0.54", "O 165 (Ga3) 3.90 6.81 6.62 6.27 6.78 0.51", "O 74 (InGa2) 3.98 3.86 3.76 3.45 3.94 0.35", "O 173 (In2Ga2, was InGa2) 3.98 4.33 3.19 3.01 3.32 0.46"]}, "run_times": ["r²SCAN ground state, with core levels and field gradients, in VASP, 2 runs (180 to 181 atoms): 662 to 766 s each on 16 vCPUs (Intel Xeon).", "LAK ground state, with core levels and field gradients, in VASP (181 atoms): 717 s on 16 vCPUs (Intel Xeon).", "HSE06 ground state, with core levels and field gradients, in VASP (181 atoms): 4,094 s on 16 vCPUs (AMD EPYC)."]}